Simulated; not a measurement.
{"formula": "Tl2PbGeBr6", "space_group": "P2_1/c", "property": "orbital make-up of the electronic states", "method": {"name": "r²SCAN+rVV10, with Löwdin's projections of the states", "program": "our DFT code", "known_error": "In our tests on 61 crystals, our DFT code and VASP agreed within 0.05 eV on a centre and 1 point on a share nine times in ten, but another choice of orbitals often changes a share by 10 to 60% of itself, and typically moves a centre by 0.1 eV, or by 0.3 for an early metal's d and 0.7 for a metal's p."}, "notes": ["Our DFT code projects the states on free atoms' orbitals, made orthogonal by Löwdin's method, and our own script averages over energy, so counts and shares are approximate.", "A shell's centre is the mean energy of the middle 80% of its filled states, over all its element's atoms, and its marks are the means around their 10% and 90% points. Its count includes its share of the bonds, so a formally empty shell has one too.", "Energies are from the valence-band top, and states are counted down to −17 eV. A shell may have gaps between its marks, so its centre is a mean and needn't be a level. Weight in a distant band can pull a mark far out, and the centre too.", "The shares of the highest filled and the lowest empty state are means over any states that are degenerate with them. Those within 0.3 eV can differ, since a flatter band nearby can outweigh that state.", "The rest of the states lies in shells that aren't named, such as most elements' outer s, or in no orbital, as between the atoms.", "These states are calculated without spin–orbit coupling, which would split Br 4p, Pb 6p and Tl 6p.", "The remaining notes are on the crystal's structure and ground state.", "Without spin–orbit coupling, the gap in r²SCAN+rVV10 of a compound of Pb, Bi or Po can be far wider than the real one, as it is in PbTe and Bi₂Te₃.", "With spin–orbit coupling a gap in r²SCAN+rVV10 is usually too narrow, so it needn't be nearer the real one than the gap without."], "values": {"filled_shells": {"Tl 6s": {"electrons_per_atom": 2.0, "centre_eV": -4.24, "lower_mark_eV": -5.4, "upper_mark_eV": -1.3}, "Tl 6p": {"electrons_per_atom": 0.8, "centre_eV": null, "lower_mark_eV": null, "upper_mark_eV": -2.0}, "Pb 6s": {"electrons_per_atom": 2.0, "centre_eV": -7.37, "lower_mark_eV": -9.0, "upper_mark_eV": -1.6}, "Pb 6p": {"electrons_per_atom": 1.4, "centre_eV": null, "lower_mark_eV": null, "upper_mark_eV": -2.1}, "Ge 4s": {"electrons_per_atom": 1.9, "centre_eV": -6.64, "lower_mark_eV": -9.7, "upper_mark_eV": -0.8}, "Ge 4p": {"electrons_per_atom": 1.6, "centre_eV": null, "lower_mark_eV": null, "upper_mark_eV": -2.6}, "Br 4p": {"electrons_per_atom": 5.3, "centre_eV": -2.57, "lower_mark_eV": -4.6, "upper_mark_eV": -1.4}}, "shares_within_0.3_eV_of_the_valence_band_top_percent": {"Br 4p": 65, "Ge 4s": 19, "Pb 6s": 10, "Pb 6p": 2, "Ge 4p": 1, "Tl 6p": 1, "the rest": 1}, "shares_within_0.3_eV_of_the_conduction_band_bottom_percent": {"Pb 6p": 37, "Ge 4p": 36, "Br 4p": 9, "Tl 6p": 7, "the rest": 11}, "shares_of_the_highest_filled_state_percent": {"Br 4p": 68, "Ge 4s": 20, "Pb 6s": 11}, "shares_of_the_lowest_empty_state_percent": {"Pb 6p": 42, "Ge 4p": 39, "Br 4p": 7, "Tl 6p": 2, "the rest": 10}}, "structure": {"cell": {"a": 7.219, "b": 8.191, "c": 13.165, "beta": 123.28}, "sites": [["Tl", "4e", 0.2986, 0.0978, 0.7525], ["Pb", "2a", 0, 0, 0], ["Ge", "2d", 0.5, 0, 0.5], ["Br", "4e", 0.1438, 0.0252, 0.26], ["Br", "4e", 0.2275, 0.6746, 0.051], ["Br", "4e", 0.3953, 0.197, 0.0535]], "relaxed_in": "r²SCAN+rVV10", "starting_structure": "a calculated one from the Alexandria database"}, "ground_state": {"method": "r²SCAN+rVV10", "program": "our DFT code", "energy_above_hull_meV_per_atom": 31, "magnetic_order": "none"}, "notes_on_the_results": {"notes": ["Part of Tl 6p lies far down, among the s bands, which pull its lower mark down to −15.0 eV, and can pull its centre too, which comes out at −5.02 eV, so neither is given as a value.", "Part of Pb 6p lies far down, among the s bands, which pull its lower mark down to −14.9 eV, and can pull its centre too, which comes out at −4.76 eV, so neither is given as a value.", "Part of Ge 4p lies far down, among the s bands, which pull its lower mark down to −14.4 eV, and can pull its centre too, which comes out at −4.88 eV, so neither is given as a value."]}, "run_times": {"this_property": ["Our DFT code, r²SCAN+rVV10 single point with density of states (20 atoms, 36 k-points, 280-point k-mesh for the density of states): 58 s on 16 vCPUs (Intel Xeon)."]}}